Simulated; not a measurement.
{"formula": "MoN", "space_group": "P6_3/mmc", "property": "dilute substitutional solute", "of": {"solute": "Te"}, "method": {"name": "r²SCAN supercell, relaxed in a fixed cell and corrected for its strain", "program": "dft", "known_error": "In pure non-magnetic metals, plain r²SCAN missed 22 measured heats of solution by 0.13 eV on average and up to 0.5, 32 changes of volume by 0.6 Å³ and up to 3.8, with transition metals' the worst, and 18 bindings with a vacancy by 0.07 eV and up to 0.2, and all three heats at saturation were 0.3 to 0.7 eV too high; no compound was checked."}, "notes": ["One atom of Te took the place of one of Mo or N in a supercell of 96 atoms that repeats every 9.9 Å, and the atoms were relaxed in the fixed cell. Each of three unlike sites was calculated.", "No site between the atoms was calculated. Each relaxation kept its starting symmetry, so a lower form with less would have been missed. Zero-point motion and the entropy of vibrations are left out.", "An element's sites are numbered in the order in which the structure lists them."], "caution": "Some of these results are doubtful; see the notes after them.", "values": {"replaces": "Mo", "site": ["Mo", "2a", 0, 0, 0], "heat_of_solution_from_its_element_eV": 5.89, "chemical_potential_of_the_replaced_atom_for_that_heat_from_its_element_eV": 0.0, "heat_of_solution_at_saturation_eV": 6.42, "change_of_volume_Å3_per_solute_atom": 9.6}, "structure": {"cell": {"a": 2.846, "c": 11.392}, "sites": [["Mo", "2a", 0, 0, 0], ["Mo", "2b", 0, 0, 0.25], ["N", "4f", "1/3", "2/3", 0.1302]], "relaxed_in": "r²SCAN", "starting_structure": "a calculated one from the Materials Project"}, "ground_state": {"method": "r²SCAN", "program": "dft", "energy_above_hull_meV_per_atom": 47, "magnetic_order": "none"}, "notes_on_the_results": {"notes": ["Its heat of solution on Mo1 is 5.89 eV, counted from trigonal Te (space group P3_121). That is for the growth of the host that favours the solute most, with a chemical potential, counted from the element at 0 K, of 0.00 eV for Mo, in equilibrium with solid Mo₅N₆ (structure by analogy). It would be 6.74 eV on Mo2 and 7.75 eV on N, in the growth that favours each. At saturation the heat on Mo1 is 6.42 eV, with chemical potentials, counted from the elements at 0 K, of −0.53 eV for Te and 0.00 eV for Mo, in equilibrium with solid Mo₅N₆ (structure by analogy) and solid Mo₃Te₄ from the Materials Project. The higher that is, the less dissolves. The host lies 47 meV per atom above its competing phases, which set the chemical potentials. Its own atoms' are on average that much higher, and one element's may be several times that, which would shift the heats.", "Relaxing moves the nearest atoms: 6 N by 0.17 Å outwards on average. By the cell's stress and the host's bulk modulus, each atom of Te would swell the crystal by 9.6 Å³, or 96% of a mean atom's volume. For the fixed cell's strain, 0.07 eV has been taken off its energy there. For so large a misfit, larger cells changed the heats by up to 0.2 eV in our tests. No moment was put on the solute.", "The remaining notes are on the crystal's structure and ground state.", "Another structure of this formula, a measured one (COD 1532798) in space group P6_3mc, lies 14 meV per atom below the crystal."]}, "run_times": {"this_property": ["Choice of a supercell: 2 s on 16 vCPUs (Intel Xeon).", "r²SCAN single point, 3 runs (8 atoms, 2,160 k-points): 9 to 11 s each on 4 vCPUs (AMD EPYC), summing to 30 s.", "r²SCAN single point, 6 runs (96 atoms): from 49 s (3×3×3 k-mesh, spin-polarised) to 2.5 min (180 k-points) on 16 vCPUs, summing to 9.8 min.", "r²SCAN relaxation in a fixed cell, 6 runs (96 atoms, 3×3×3 k-mesh): from 29 s (4 steps) to 2.1 min (7 steps) on 16 vCPUs, summing to 8.1 min.", "Together these used 4.8 vCPU-hours.", "Its runs, timed or not, include those on the perfect crystal, but not any shared ones behind its elements' energies and its competing phases."]}}